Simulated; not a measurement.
{"series": "on α-cristobalite SiO₂(101) with 4.9 single silanols per nm²: first MMe(NMe₂)₃ binds at O–H and loses NMe₂ as HNMe₂; and in this step O₃ enters the grafted atom's bond to Me", "what_changes": "the central atom M", "about": "These values are gathered from the members' own records, and the series may have further members that aren't given here. A pair of members is compared in the methods that have both. The methods disagree on it if two put it in opposite orders, each by more than any stated margin, and it's otherwise too close to tell if one is within that margin. Signs are counted likewise. A percentage is null where the mean size is within the margin. Agreement between methods doesn't show that they're right.", "quantities": [{"quantity": "the reaction energy, in eV", "methods_and_checks": [{"for": ["Si"], "about": "Plane-wave PAW DFT on slabs in the DFT code, with no zero-point terms. A learned potential proposed the structures, r²SCAN+rVV10 converged them, and any other method is a single point on those. This sort of step hasn't been checked against measurements. Where 17 of our saddles' energies from the gas were set against experiments, mostly for small molecules on silicon and metals, r²SCAN+rVV10 was off by 0.38 eV on average (70% of their mean size), and too low in 16. On the same structures the error was 0.30 eV (55%) in rev-vdW-DF2, 0.28 eV (51%) in RPBE. RPBE has no dispersion term, so can put a state that dispersion binds, as it does a large adsorbed molecule, far too high. The methods' agreement is therefore also counted without it."}, {"for": ["Sn"], "about": "Plane-wave PAW DFT on slabs in the DFT code, with no zero-point terms. A learned potential proposed the structures, r²SCAN+rVV10 converged them, and any other method is a single point on those. This sort of step hasn't been checked against measurements. Where 17 of our saddles' energies from the gas were set against experiments, mostly for small molecules on silicon and metals, r²SCAN+rVV10 was off by 0.38 eV on average (70% of their mean size), and too low in 16. On the same structures the error was 0.30 eV (55%) in rev-vdW-DF2, 0.28 eV (51%) in RPBE. RPBE has no dispersion term, so can put a state that dispersion binds, as it does a large adsorbed molecule, far too high. The methods' agreement is therefore also counted without it. A value “on a cluster” is a hybrid's on the slab, corrected to the named method on a cluster that is cut from it, and so isn't independent of that hybrid's."}], "members": [{"member": "Si", "note": "Its own record lists a doubt.", "r²SCAN+rVV10": -3.12, "HSE06-D3(BJ)": -3.04, "rev-vdW-DF2": -2.8, "RPBE": -2.21, "ωB97M-V": -3.36}, {"member": "Sn", "note": "Its own record lists a doubt.", "r²SCAN+rVV10": -2.48, "HSE06-D3(BJ)": -2.33, "rev-vdW-DF2": -2.16, "RPBE": -1.36}], "agreement": {"margin": 0.03, "all methods but RPBE": {"on_each_member's_sign": {"agree": 2, "disagree": 0}, "on_each_pair's_order": {"agree": 1, "disagree": 0}}, "all methods": {"on_each_member's_sign": {"agree": 2, "disagree": 0}, "on_each_pair's_order": {"agree": 1, "disagree": 0}}, "HSE06-D3(BJ) against r²SCAN+rVV10": {"on_each_member's_sign": {"agree": 2, "disagree": 0}, "on_each_pair's_order": {"agree": 1, "disagree": 0}, "mean_difference": 0.115, "mean_absolute_difference_as_percent_of_the_mean_size": 4.1, "mean_absolute_difference_in_changes_between_members_as_percent_of_their_mean_size": 10.9}, "rev-vdW-DF2 against r²SCAN+rVV10": {"on_each_member's_sign": {"agree": 2, "disagree": 0}, "on_each_pair's_order": {"agree": 1, "disagree": 0}, "mean_difference": 0.32, "mean_absolute_difference_as_percent_of_the_mean_size": 11.4, "mean_absolute_difference_in_changes_between_members_as_percent_of_their_mean_size": 0.0}, "RPBE against r²SCAN+rVV10": {"on_each_member's_sign": {"agree": 2, "disagree": 0}, "on_each_pair's_order": {"agree": 1, "disagree": 0}, "mean_difference": 1.02, "mean_absolute_difference_as_percent_of_the_mean_size": 36.3, "mean_absolute_difference_in_changes_between_members_as_percent_of_their_mean_size": 32.8}}}]}